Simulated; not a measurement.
{"material": "amorphous Si₅₂Al₂₈P₂₀ oxide", "nominal_atomic_percent": {"Al": 9.46, "O": 66.22, "P": 6.76, "Si": 17.57}, "how_its_cells_were_made": "The learned potential PET-MAD-S 1.6 cooled 6 melts of about 99 atoms (starting temperature 3800 to 4500 K) at 83 to 99 K/ps, with its pressure corrected to DFT's, to 45% of their starting temperature, and then to 300 K in a few ps. VASP, in r²SCAN+rVV10 without spin, then relaxed each glass's atoms and volume at 0 K. Springs kept the hot anions from pairing. So fast a quench leaves more disorder than a real glass has, and the composition may really crystallise or unmix.", "cell": "Number 3 of 6. One cell's values scatter about the glass's.", "atoms_in_the_cell": {"Al": 9, "O": 65, "P": 7, "Si": 17}, "structure": {"method": "A learned potential's quench, last relaxed in r²SCAN+rVV10 by our DFT code.", "cubic_cell_side_angstrom": 11.259, "positions_angstrom": {"Al": [[0.18, 1.2, 7.15], [7.35, 9.78, 6.97], [7.72, 4.44, 5.38], [5.97, 10.01, 11.2], [5.04, 5.69, 8.72], [8.56, 2.94, 3.01], [3.45, 1.5, 4.04], [1.28, 11.01, 10.46], [3.28, 6.96, 10.66]], "O": [[6.71, 7.34, 3.58], [0.69, 11.06, 3.07], [11.0, 6.64, 4.1], [4.8, 9.63, 1.18], [2.63, 9.56, 2.8], [7.14, 3.37, 6.56], [5.55, 4.05, 8.62], [1.78, 9.78, 9.39], [7.28, 10.83, 0.85], [1.3, 7.64, 7.87], [3.58, 7.9, 9.24], [3.14, 9.56, 7.15], [8.82, 1.92, 4.4], [0.84, 4.65, 5.02], [6.79, 8.62, 5.72], [8.85, 1.46, 9.79], [8.83, 7.82, 4.55], [4.09, 0.71, 7.99], [6.1, 6.96, 8.38], [6.0, 10.49, 7.82], [7.83, 11.16, 6.03], [9.43, 4.68, 5.16], [5.71, 6.44, 1.47], [3.65, 5.53, 7.71], [1.66, 0.43, 7.1], [4.97, 5.28, 3.76], [6.41, 1.65, 8.44], [5.22, 3.93, 1.56], [10.46, 8.84, 2.74], [7.12, 3.9, 3.65], [1.86, 1.38, 10.54], [1.59, 10.55, 0.84], [1.98, 5.93, 10.28], [6.64, 8.67, 10.37], [8.09, 8.74, 8.13], [4.24, 7.8, 3.18], [0.22, 2.5, 6.0], [1.97, 2.53, 4.17], [0.04, 2.03, 8.79], [2.51, 3.24, 8.87], [9.22, 6.55, 2.13], [9.37, 4.82, 11.15], [7.25, 6.13, 5.66], [8.12, 3.96, 8.9], [0.55, 3.8, 10.54], [2.58, 3.47, 6.32], [10.96, 6.18, 9.3], [0.1, 5.8, 0.89], [2.99, 7.72, 0.89], [7.55, 11.14, 3.34], [10.73, 6.4, 6.73], [4.79, 2.56, 3.79], [5.37, 0.04, 10.08], [3.61, 0.37, 5.36], [10.04, 0.34, 7.77], [6.89, 4.7, 11.06], [10.81, 11.17, 10.16], [4.58, 5.7, 10.57], [7.95, 1.82, 1.77], [9.75, 4.0, 2.35], [9.56, 11.15, 1.87], [1.15, 5.05, 7.69], [8.23, 6.6, 9.73], [9.86, 10.77, 4.49], [2.92, 0.74, 2.51]], "P": [[8.03, 0.3, 1.9], [2.0, 10.84, 2.26], [5.5, 0.41, 8.61], [7.36, 7.47, 4.97], [0.43, 6.39, 7.95], [1.38, 3.24, 5.36], [10.05, 0.86, 9.24]], "Si": [[5.34, 6.67, 3.02], [9.89, 5.25, 1.37], [2.63, 4.35, 7.72], [10.74, 5.55, 5.26], [6.83, 3.25, 8.13], [1.31, 2.62, 9.76], [8.47, 0.38, 4.69], [3.15, 11.18, 6.83], [2.52, 8.77, 8.43], [0.54, 5.42, 10.63], [8.15, 5.04, 10.11], [9.86, 7.46, 3.3], [7.25, 7.8, 9.15], [10.45, 10.42, 3.04], [5.56, 5.15, 0.51], [5.48, 3.83, 3.18], [3.74, 8.68, 1.91]]}}, "density": {"method": "The volume that VASP's r²SCAN+rVV10 gave after the learned potential's quench.", "known_error": "It was 4% from the measured density (root mean square) in 45 oxide glasses and dense films.", "g_per_cm3": 2.3}, "thermal_conductivity": {"method": "Calculated by the harmonic theory of Allen and Feldman, in r²SCAN+rVV10 without spin, by our plane-wave PAW DFT code. That relaxed the cell's atoms again at its volume, to 0.003 eV/Å, and found its force constants by perturbation theory, at 500 eV and Γ. They were interpolated to 4×4×4 wavevectors, with the long-ranged forces of the Born charges. A mode's diffusivity sums its couplings to the others by the heat flux, and we gave that sum's delta function a Gaussian's standard deviation of 1.5 meV, which is four spacings of the lower half of the modes. The modes have Bose–Einstein statistics, and the structure is frozen at every temperature. Anharmonicity, the long free paths of sound waves, any electrons' heat and a film's interfaces are left out.", "known_error": "It usually reads low, and it failed its check on films. For about 55 bulk oxide glasses at room temperature, it gave a median 0.8 of the measured value, and 0.65 to 1.1 for eight in ten. About a quarter of those were measured as diffusivities, which we multiplied by our own heat capacities. For 19 oxide and nitride films the median was 0.8 too, but that range was 0.5 to 1.6, and it predicted the changes between one laboratory's films no better than assuming none. In–Zn and In–Ga–Zn oxides read 0.45 to 0.75, and no oxide of Hf or Zr could be checked. Other temperatures are nearly unchecked, and the cold values can be much lower still, as Si₃N₄'s was at 100 K.", "at_300_k_w_per_m_k": 0.797, "along_x_y_and_z_at_300_k_w_per_m_k": [0.633, 0.97, 0.786], "by_temperature_w_per_m_k": {"100 K": 0.404, "150 K": 0.553, "200 K": 0.658, "250 K": 0.737, "300 K": 0.797, "400 K": 0.882, "500 K": 0.936, "600 K": 0.973}}, "dielectric_response": {"method": "Perturbation theory in r²SCAN+rVV10 by our DFT code, on a shifted 2×2×2 mesh, with the ions' part from the harmonic modes at Γ. One soft mode can dominate that part in a cell.", "known_error": "These weren't themselves checked against measurements. In 356 oxide cells both constants were a median 2% above those of a method in VASP, whose static constant erred by about 25% against measured oxides. That one was 1.6 to 1.8 times too high for five of nine films with much La or Zr, and only 0.4 to 0.6 of the four highest measured constants, those of Nb₂O₅, SrTa₂O₆, LaLuO₃ and a bismuth borate.", "electronic_dielectric_constant": 2.2, "static_dielectric_constant": 4.27, "mean_born_charges_e": {"Al": 2.73, "O": -1.57, "P": 3.46, "Si": 3.15}}, "run_times": ["r²SCAN+rVV10 relaxation, perturbation theory with a field and Allen–Feldman sums in our DFT code (98 atoms): 372 s on 16 vCPUs (AMD EPYC)."]}